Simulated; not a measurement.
{"series": "SiH4* + Cl* → SiH3* + HCl* on NiSi(111)", "what_changes": "the layer that covers the face", "about": "These values are gathered from the members' own records, and the series may have further members that aren't given here. A pair of members is compared in the methods that have both. The methods disagree on it if two put it in opposite orders, each by more than any stated margin, and it's otherwise too close to tell if one is within that margin. Signs are counted likewise. A percentage is null where the mean size is within the margin. Agreement between methods doesn't show that they're right.", "quantities": [{"quantity": "the top above the reactants, in eV", "methods_and_checks": ["Plane-wave PAW DFT. rev-vdW-DF2 made the structures and vibrations, from starts that learned potentials proposed, and r²SCAN+rVV10, optB88-vdW and RPBE are single points on those structures. optB88-vdW is close kin to rev-vdW-DF2, so their agreement shows little. RPBE has no dispersion, so it binds large fragments too weakly, to the slab and to each other. A star marks what is adsorbed. Energies are electronic, with no zero-point energy unless they say so. PET-MAD ran with D3 dispersion. A covered cell keeps its whole layer, and no barrier to getting through that is counted. Against 15 barriers of small molecules on Ru, Rh, Ir and NiAl, derived from measurements (three are those of functionals that match molecular beams, one of them RPBE), the mean absolute error was 0.41 eV (46% of the mean size) in rev-vdW-DF2, 0.50 (55%) in r²SCAN+rVV10, 0.35 (39%) in optB88-vdW and 0.16 (18%) in RPBE. On average rev-vdW-DF2 put the 7 from the gas 0.56 eV (77%) too low, the 5 splittings on the surface 0.29 eV (31%) too low and the 3 recombinations 0.28 eV (22%) too high. In rev-vdW-DF2, 29 differences between them of over 0.2 eV (0.87 on average) were 58% off, and 86% had the right sign. So rev-vdW-DF2 missed our pass mark (0.2 eV and 25%, with differences under 50% off and 85% right in sign). RPBE met it. Trends between faces are barely tested. No measured case had a halogen, a precursor or a large ligand, or was on Mo or a silicide. That check is of clean faces. Among spectators only two values were checked, water's binding among O on Ru and CO's barrier to burning among O on Rh (with 0.44 of a layer, against the measured 0.5), and the mean absolute error was 0.18 eV (20% of the mean size) in rev-vdW-DF2, 0.33 (37%) in r²SCAN+rVV10, 0.18 (21%) in optB88-vdW and 0.27 (30%) in RPBE. These are too few for a pass."], "members": [{"member": "none", "rev-vdW-DF2": 1.29, "r²SCAN+rVV10": 1.31, "optB88-vdW": 1.46, "RPBE": 1.43}, {"member": "Cl*, 8 in the cell, or 6.9 a nm²", "note": "Its own record lists doubts. ", "rev-vdW-DF2": 1.46, "r²SCAN+rVV10": 1.49, "optB88-vdW": 1.7, "RPBE": 1.61}], "agreement": {"margin": 0.05, "all methods but RPBE": {"on_each_member's_sign": {"agree": 2, "disagree": 0}, "on_each_pair's_order": {"agree": 1, "disagree": 0}}, "all methods": {"on_each_member's_sign": {"agree": 2, "disagree": 0}, "on_each_pair's_order": {"agree": 1, "disagree": 0}}, "r²SCAN+rVV10 against rev-vdW-DF2": {"on_each_member's_sign": {"agree": 2, "disagree": 0}, "on_each_pair's_order": {"agree": 1, "disagree": 0}, "mean_difference": 0.025, "mean_absolute_difference_as_percent_of_the_mean_size": 1.8, "mean_absolute_difference_in_changes_between_members_as_percent_of_their_mean_size": 5.9}, "optB88-vdW against rev-vdW-DF2": {"on_each_member's_sign": {"agree": 2, "disagree": 0}, "on_each_pair's_order": {"agree": 1, "disagree": 0}, "mean_difference": 0.205, "mean_absolute_difference_as_percent_of_the_mean_size": 14.9, "mean_absolute_difference_in_changes_between_members_as_percent_of_their_mean_size": 41.2}, "RPBE against rev-vdW-DF2": {"on_each_member's_sign": {"agree": 2, "disagree": 0}, "on_each_pair's_order": {"agree": 1, "disagree": 0}, "mean_difference": 0.145, "mean_absolute_difference_as_percent_of_the_mean_size": 10.5, "mean_absolute_difference_in_changes_between_members_as_percent_of_their_mean_size": 5.9}}}]}